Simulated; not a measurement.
{"formula": "KInCl3", "space_group": "P-3", "property": "electric field gradients and quadrupole couplings", "method": {"name": "r²SCAN+rVV10", "program": "dft", "known_error": "In our tests on 74 crystals, 83 quadrupole couplings of various elements lay typically 10% from the measured ones, and within 25% four times in five, though small ones can be far off."}, "notes": ["The gradients are for atoms at rest. Vzz is the tensor's principal value of largest size. A coupling is the size of eQVzz/h, for the isotope's tabulated quadrupole moment Q (Stone, IAEA, INDC(NDS)-0833, 2021). A site's number counts its element's sites in the structure's order.", "Spin–orbit coupling is left out, which can move the gradients at and beside In. In our tests it moved some heavy elements' by next to nothing, and Bi's in Bi₂Se₃ by over half.", "The remaining notes are on the crystal's structure and ground state.", "The gap of a halide in r²SCAN+rVV10 is typically 25 to 35% too narrow, by our tests."], "values": {"sites": {"K1": {"Vzz_1e21_V_per_m2": 1.55, "asymmetry": 0.0, "isotope": "39K", "quadrupole_coupling_size_MHz": 2.26, "highest_NQR_line_MHz": 1.13}, "K2": {"Vzz_1e21_V_per_m2": 0.21, "asymmetry": 0.0, "isotope": "39K", "quadrupole_coupling_size_MHz": 0.313, "highest_NQR_line_MHz": 0.156}, "In1": {"Vzz_1e21_V_per_m2": -19.2, "asymmetry": 0.0, "isotope": "115In", "quadrupole_coupling_size_MHz": 359, "highest_NQR_line_MHz": 59.8}, "In2": {"Vzz_1e21_V_per_m2": -17.7, "asymmetry": 0.0, "isotope": "115In", "quadrupole_coupling_size_MHz": 331, "highest_NQR_line_MHz": 55.1}, "Cl1": {"Vzz_1e21_V_per_m2": 12.2, "asymmetry": 0.07, "Vzz_axis": "towards a neighbouring In", "isotope": "35Cl", "quadrupole_coupling_size_MHz": 24.1, "highest_NQR_line_MHz": 12.0}, "Cl2": {"Vzz_1e21_V_per_m2": 12.6, "asymmetry": 0.09, "Vzz_axis": "towards a neighbouring In", "isotope": "35Cl", "quadrupole_coupling_size_MHz": 24.8, "highest_NQR_line_MHz": 12.4}}}, "structure": {"cell": {"a": 7.993, "c": 10.461}, "sites": [["K", "2c", 0, 0, 0.2441], ["K", "2d", "1/3", "2/3", 0.3738], ["In", "2d", "1/3", "2/3", -0.0007], ["In", "2d", "1/3", "2/3", 0.7413], ["Cl", "6g", 0.0892, 0.3907, 0.1249], ["Cl", "6g", 0.0958, 0.3842, 0.6196]], "relaxed_in": "r²SCAN+rVV10", "starting_structure": "a calculated one from the Open Quantum Materials Database"}, "ground_state": {"method": "r²SCAN+rVV10", "program": "dft", "energy_above_hull_meV_per_atom": 0, "magnetic_order": "none"}, "notes_on_the_results": {"notes": ["By Löwdin's projections, Cl1's p orbital along the axis of Vzz holds 1.70 electrons, and the two across it 1.92 each on average; Cl2's p orbital along the axis of Vzz holds 1.69 electrons, and the two across it 1.93 each on average. These counts move charge from anions to cations, so they compare only between sites with like neighbours, and to about 0.03 electron. In our tests such counts followed large changes of a gradient, but not always those of about 10%."]}, "run_times": {"this_property": ["r²SCAN+rVV10 single point with electric field gradients (20 atoms, 81 k-points): 17 s on 16 vCPUs (Intel Xeon).", "r²SCAN+rVV10 single point (20 atoms, 81 k-points): 12 s on 16 vCPUs (AMD EPYC).", "Together these used 7.7 vCPU-minutes."]}}